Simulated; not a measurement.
{"material": "amorphous Ga₃₀S₇₀", "nominal_atomic_percent": {"Ga": 30.0, "S": 70.0}, "how_its_cells_were_made": "A learned potential (a NEP) cooled 6 melts of about 100 atoms (starting temperature 1200 K) at 0.7 K/ps, under 0.3 GPa, and another, PET-MAD, annealed them. VASP, in r²SCAN+rVV10 without spin, then relaxed each glass's atoms and volume at 0 K. The melts were cooled under a load, which was chosen to bring six trial glasses near their measured densities. So fast a quench leaves more disorder than a real glass has, and the composition may really crystallise or unmix.", "cell": "Number 4 of 6. One cell's values scatter about the glass's.", "atoms_in_the_cell": {"Ga": 30, "S": 70}, "structure": {"method": "A learned potential's quench, last relaxed in r²SCAN+rVV10 by our DFT code.", "cubic_cell_side_angstrom": 13.533, "positions_angstrom": {"Ga": [[2.83, 4.08, 9.95], [4.72, 6.26, 6.99], [6.91, 9.4, 5.07], [3.2, 1.81, 12.57], [9.3, 2.17, 10.34], [0.8, 12.57, 12.84], [6.02, 4.41, 11.89], [9.19, 10.62, 2.34], [11.09, 7.95, 9.62], [11.7, 2.67, 4.61], [7.62, 0.06, 0.79], [8.38, 10.91, 12.91], [8.62, 5.58, 10.64], [5.77, 9.33, 8.03], [3.17, 8.78, 5.4], [1.3, 1.16, 9.42], [6.62, 12.58, 4.03], [4.08, 3.08, 1.48], [0.93, 7.24, 11.12], [13.33, 8.26, 7.71], [7.51, 6.06, 4.28], [0.4, 9.63, 5.13], [2.65, 1.62, 6.17], [2.84, 5.33, 13.3], [11.29, 0.85, 8.1], [11.48, 6.06, 4.95], [8.53, 2.58, 3.55], [13.37, 12.95, 6.1], [8.5, 7.0, 7.02], [5.85, 10.61, 1.18]], "S": [[11.12, 2.7, 9.27], [11.46, 0.71, 5.81], [13.3, 12.15, 2.26], [13.33, 13.24, 8.5], [9.59, 12.37, 0.82], [8.65, 13.51, 10.17], [3.7, 4.15, 7.79], [1.6, 6.95, 0.79], [11.21, 4.21, 6.13], [0.36, 2.93, 3.86], [6.11, 11.1, 9.39], [2.11, 9.14, 10.72], [3.79, 3.54, 3.71], [9.52, 12.94, 8.41], [5.0, 4.95, 0.51], [10.22, 4.12, 13.37], [6.42, 1.7, 6.32], [4.51, 2.85, 10.97], [3.37, 0.91, 8.3], [13.1, 11.02, 11.78], [6.39, 12.12, 13.01], [3.48, 6.6, 5.23], [4.54, 1.07, 0.67], [4.94, 10.18, 6.04], [11.15, 9.48, 2.62], [6.89, 5.46, 6.48], [4.14, 11.57, 9.77], [3.2, 12.3, 8.15], [7.81, 9.34, 0.99], [6.9, 6.45, 11.74], [7.04, 0.89, 2.81], [13.47, 6.83, 13.12], [4.82, 7.51, 8.82], [8.3, 2.25, 5.89], [1.74, 13.47, 5.07], [12.19, 5.64, 2.75], [4.47, 1.9, 4.61], [0.8, 3.23, 10.01], [2.02, 9.56, 3.64], [7.93, 9.16, 7.17], [13.08, 0.1, 0.9], [9.67, 2.17, 12.74], [2.58, 9.91, 0.05], [4.98, 11.5, 3.0], [7.47, 4.4, 2.82], [1.66, 9.51, 7.15], [2.3, 11.67, 0.93], [2.04, 3.75, 6.59], [4.31, 9.0, 0.59], [9.33, 10.25, 11.0], [12.43, 10.42, 1.36], [0.45, 4.88, 3.24], [11.52, 9.54, 8.16], [10.54, 2.2, 2.75], [9.51, 7.2, 4.91], [1.94, 3.28, 0.32], [13.27, 7.33, 5.62], [8.38, 11.15, 4.41], [10.25, 8.5, 11.67], [7.62, 1.98, 13.1], [13.1, 6.67, 9.41], [9.76, 6.25, 8.73], [2.17, 0.14, 11.4], [0.75, 10.55, 10.17], [10.64, 5.16, 11.69], [12.33, 11.13, 5.33], [7.57, 3.62, 10.08], [6.4, 7.87, 3.56], [6.0, 13.24, 6.18], [2.95, 6.03, 11.14]]}}, "density": {"method": "The volume that VASP's r²SCAN+rVV10 gave after the learned potential's quench.", "known_error": "It was about 4% under the measured density in 32 chalcogenide glasses and films.", "g_per_cm3": 2.91}, "thermal_conductivity": {"method": "Calculated by the harmonic theory of Allen and Feldman, in r²SCAN+rVV10 without spin, by our plane-wave PAW DFT code. That relaxed the cell's atoms again at its volume, to 0.003 eV/Å, and found its force constants by perturbation theory, at 420 eV and Γ. They were interpolated to 4×4×4 wavevectors. The long-ranged forces of the Born charges are left out in this cell, where the filled and empty levels at that k-point, which may be a defect's, lie within 0.5 eV, and the levels there are smeared by 0.05 eV. A mode's diffusivity sums its couplings to the others by the heat flux, and we gave that sum's delta function a Gaussian's standard deviation of 0.64 meV, which is four spacings of the lower half of the modes. The modes have Bose–Einstein statistics, and the structure is frozen at every temperature. Anharmonicity, the long free paths of sound waves, any electrons' heat and a film's interfaces are left out.", "known_error": "It usually reads low, and it failed its check on changes. For about 35 chalcogenide glasses and films at room temperature, it gave a median of about 0.75 of the measured value, and 0.6 to 1.15 for eight in ten. Most bulk selenides read about 0.7, as did Ge₂Sb₂Te₅, the best-measured film, while one laboratory's films and two Te-rich glasses mostly read high. It followed the changes among bulk Ge–Ga–Se glasses, but among like tellurides it did worse than assuming none. Other temperatures are unchecked, and many such glasses soften or crystallise below 600 K.", "at_300_k_w_per_m_k": 0.214, "along_x_y_and_z_at_300_k_w_per_m_k": [0.219, 0.228, 0.195], "by_temperature_w_per_m_k": {"100 K": 0.176, "150 K": 0.196, "200 K": 0.205, "250 K": 0.211, "300 K": 0.214, "400 K": 0.217, "500 K": 0.219, "600 K": 0.22}}, "run_times": ["r²SCAN+rVV10 relaxation, perturbation theory and Allen–Feldman sums in our DFT code (100 atoms): 572 s on 16 vCPUs (AMD EPYC)."]}